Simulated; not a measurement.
{"reaction": "GePhCl3 → GeCl3 + Ph", "what": "Loss of Ph from trichloro(phenyl)germane as a radical, in the gas", "ligands": {"Ph": "phenyl"}, "about": "Each species is calculated as one uncharged molecule in vacuum, in its lowest form found, whatever its form in a real solid, liquid or vapour. Molecules are chosen to fill series, and some have never been made.", "series": ["Loss of Ph from MPhCl3 as a radical, in the gas", "Loss of X from GeCl3X as a radical, in the gas", "Loss of Ph from GePhZ3 as a radical, in the gas"], "method": {"program": "The DFT code, in Gaussian basis sets, with all electrons and scalar relativity (X2C).", "structures": "Shapes, conformers and spins were searched with the learned potential OrbMol-v2. The lowest few of each spin were then relaxed in PBE0-D3(BJ), which also gave the harmonic vibrations. That used x2c-TZVPPall on C and H, and the energies' basis on other atoms.", "energies": "Single points on those structures, each with a search for lower electronic states, in x2c-TZVPPall (quadruple zeta from K on) with added diffuse functions, and with no counterpoise correction. Open shells are unrestricted, and so is a singlet where that lowers it. Each species has the spin that is lowest in ωB97M-V, which is the main method. ωB97M(2) is a double hybrid.", "CCSD(T)": "On restricted Hartree–Fock orbitals, in x2c-TZVPPall, plus MP2's change on going to x2c-QZVPPall with added diffuse functions. Hf to Hg instead have cc-pwCVTZ-PP and cc-pwCVQZ-PP, with core potentials. The valence is correlated, with any shells just under it, and the rest is frozen. It isn't extrapolated to a complete basis.", "thermal_terms": "An ideal gas at 1 bar, of rigid rotors with PBE0-D3(BJ)'s unscaled harmonic vibrations. The entropy of modes under about 100 cm⁻¹ is damped by Grimme's formula. Only one conformer counts, so entropies and free energies of floppy molecules are rough. All the methods share these terms, and the spin–orbit shift.", "charges_and_bond_orders": "Intrinsic charges and spin populations come from the DFT code's own form of intrinsic atomic orbitals, and bond orders are Wiberg–Mayer indices in similar orbitals.", "spin_orbit_coupling": "Only degenerate radicals' first-order lowering is counted, from their PBE0 orbitals, or for a free atom from the DFT code's built-in PBE atom."}, "check_against_measurements": "This reaction counts as unchecked, as the check had too few cases like it. On 36 measured main-group bond enthalpies (nearly all to H, halogens or alkyls, and none of them to Ga or In), ωB97M-V is off by a mean of 10 kJ/mol (3.1%), and passes the marks that were set beforehand.", "check_of_the_search": "Of 139 random reactions that were searched again, with 2.5 times the effort and other random starts, 0 of 263 species and 2 of 32 saddles came out over 4 kJ/mol lower. The largest fall in a barrier was 41 kJ/mol (13%). The reaction enthalpies moved by a mean of 0.1 kJ/mol (0.04%). That leaves out 1 whose repeat hadn't ended.", "products_less_reactants": {"enthalpy_at_298_K_kJ_per_mol": {"ωB97M-V": 363.2, "PBE0-D3(BJ)": 351.3, "r²SCAN-D4": 330.8, "ωB97M(2)": 377.2, "CCSD(T)": 374.8}, "agreement": "The 5 values agree on its sign. They span 46 kJ/mol, or 13% of ωB97M-V's.", "its_parts_kJ_per_mol": {"ωB97M-V electronic energy": 373.2, "spin–orbit shift": 0.0, "PBE0-D3(BJ) zero-point energy": -10.3, "heating to 298 K": 0.3}, "PBE0-D3(BJ)_entropy_at_298_K_J_per_mol_K": 188, "ωB97M-V_Gibbs_energy_at_1_bar_kJ_per_mol": {"298 K": 307, "500 K": 267, "700 K": 228}, "D3(BJ)_dispersion's_part_of_PBE0's_value_kJ_per_mol": 16.7}, "the_broken_bond_in_PBE0-D3(BJ)": {"ligand": "Ph", "distances_Å": {"Ge–C": 1.915}, "bond_order": 0.86, "relaxed_force_constant_N_per_m": 288, "ligand's_intrinsic_charge_e": -0.15, "ligand's_Bader_charge_e": -0.26, "electronic_energy_to_part_the_unrelaxed_fragments_kJ_per_mol": 369, "their_relaxation_afterwards_kJ_per_mol": {"the rest": -1, "the ligand": -6}}, "ceilings_on_the_rate": {"method": "A rough ceiling, as no path was searched: the equilibrium constant, times the rate at which the two products would rejoin if every collision of hard spheres 5 Å across did so, and at most kT/h. A barrier to rejoining, a change of spin or the need to line up makes the real rate lower, perhaps by powers of ten. It's the forward rate alone, in the high-pressure limit, so a small molecule at a reactor's pressure can be far slower, and a surface far faster. The rates aren't checked against measurements, and an error of 10 kJ/mol changes one 8-fold at 300 °C. The methods share their entropies, whose error can be tenfold too, and isn't in the spread.", "200 °C": {"log10_of_the_rate_per_s": {"ωB97M-V": -20.4, "PBE0-D3(BJ)": -19.1, "r²SCAN-D4": -16.8, "ωB97M(2)": -21.9, "CCSD(T)": -21.6}, "spread_across_methods_in_powers_of_ten": 5.1, "in_ωB97M-V": {"set_by": "the products' parting", "ΔH_kJ_per_mol": 361, "log10_of_the_prefactor_of_exp(−ΔH/RT)_per_s": 19.5}}, "300 °C": {"log10_of_the_rate_per_s": {"ωB97M-V": -13.4, "PBE0-D3(BJ)": -12.3, "r²SCAN-D4": -10.4, "ωB97M(2)": -14.6, "CCSD(T)": -14.4}, "spread_across_methods_in_powers_of_ten": 4.2, "in_ωB97M-V": {"set_by": "the products' parting", "ΔH_kJ_per_mol": 360, "log10_of_the_prefactor_of_exp(−ΔH/RT)_per_s": 19.5}}, "400 °C": {"log10_of_the_rate_per_s": {"ωB97M-V": -8.4, "PBE0-D3(BJ)": -7.5, "r²SCAN-D4": -5.9, "ωB97M(2)": -9.5, "CCSD(T)": -9.3}, "spread_across_methods_in_powers_of_ten": 3.6, "in_ωB97M-V": {"set_by": "the products' parting", "ΔH_kJ_per_mol": 359, "log10_of_the_prefactor_of_exp(−ΔH/RT)_per_s": 19.4}}}, "species": [{"species": "GePhCl3", "name": "trichloro(phenyl)germane", "formula": "C6H5Cl3Ge", "spin": "singlet", "starts_relaxed": {"by the learned potential": 16, "by DFT, until clearly higher": 1}, "in_PBE0-D3(BJ)": {"bonds_to_the_centre": [{"ligand": "Ph", "count": 1, "distances_Å": {"Ge–C": 1.915}, "bond_order": 0.86, "relaxed_force_constant_N_per_m": 288, "ligand's_intrinsic_charge_e": -0.15}, {"ligand": "Cl", "count": 3, "distances_Å": {"Ge–Cl": 2.135}, "bond_order": 0.88, "relaxed_force_constant_N_per_m": 252, "ligand's_intrinsic_charge_e": -0.29}], "angles_degrees": {"C–Ge–Cl": [111, 112], "Cl–Ge–Cl": [107, 108]}, "centre's_charge_e": {"intrinsic": 1.03, "Bader": 1.87}, "dipole_moment_D": 3.66, "highest_filled_level_eV": -8.01, "orbital_gap_eV": 6.6, "zero_point_energy_kJ_per_mol": 250.6, "entropy_at_298_K_J_per_mol_K": 436, "strongest_harmonic_infrared_bands_[cm⁻¹,km/mol]": [[414, 59], [434, 154], [469, 27], [715, 33], [759, 30]], "atoms_Å": "Ge 0.000 0.000 0.000; C 2.805 -0.532 0.286; C 4.116 -0.630 -0.152; C 4.425 -0.376 -1.480; C 3.426 -0.025 -2.376; C 2.112 0.076 -1.945; C 1.806 -0.177 -0.613; H 2.563 -0.740 1.322; H 4.896 -0.909 0.545; H 5.450 -0.456 -1.820; H 3.668 0.169 -3.414; H 1.330 0.342 -2.647; Cl -0.411 1.948 0.770; Cl -0.418 -1.378 1.573; Cl -1.390 -0.344 -1.581"}}, {"species": "GeCl3", "name": "germanium trichloride", "formula": "Cl3Ge", "spin": "doublet", "⟨S²⟩_in_ωB97M-V": 0.754, "starts_relaxed": {"by the learned potential": 16, "by DFT, until clearly higher": 3}, "in_PBE0-D3(BJ)": {"bonds_to_the_centre": [{"ligand": "Cl", "count": 3, "distances_Å": {"Ge–Cl": 2.149}, "bond_order": 0.96, "relaxed_force_constant_N_per_m": 230, "ligand's_intrinsic_charge_e": -0.26}], "angles_degrees": {"Cl–Ge–Cl": [109]}, "centre's_charge_e": {"intrinsic": 0.78, "Bader": 1.49}, "centre's_intrinsic_spin_population": 0.59, "dipole_moment_D": 1.15, "highest_filled_level_eV": -7.64, "orbital_gap_eV": 2.95, "zero_point_energy_kJ_per_mol": 9.8, "entropy_at_298_K_J_per_mol_K": 336, "strongest_harmonic_infrared_bands_[cm⁻¹,km/mol]": [[128, 3], [162, 4], [379, 9], [418, 183]], "atoms_Å": "Ge 0.000 0.000 0.000; Cl 1.586 -1.138 -0.899; Cl 0.638 2.044 0.179; Cl -0.378 -0.783 1.965"}}, {"species": "Ph", "name": "phenyl radical", "formula": "C6H5", "smiles": "[c]1ccccc1", "spin": "doublet", "⟨S²⟩_in_ωB97M-V": 0.759}], "run_times": ["search over shapes, conformers and spins, with the learned potential OrbMol-v2, 3 runs (4 to 15 atoms): 15 to 46 s each on 4 vCPUs (AMD EPYC).", "PBE0-D3(BJ) relaxations and vibrations, in the DFT code (15 atoms): 186 s on 8 vCPUs (AMD EPYC).", "single points in four functionals, with PBE0's charges and bond orders, in the DFT code (15 atoms): 123 s on 8 vCPUs (AMD EPYC).", "PBE0-D3(BJ) relaxations and vibrations, in the DFT code, 2 runs (4 to 11 atoms): 28 to 241 s each on 4 vCPUs (AMD EPYC).", "single points in four functionals, with PBE0's charges and bond orders, in the DFT code, 2 runs (4 to 11 atoms): 41 s each on 4 vCPUs (AMD EPYC).", "CCSD(T) in a triple-zeta basis, and MP2 in a quadruple-zeta one, in the DFT code, 2 runs (11 to 15 atoms): 76 to 682 s each on 16 vCPUs (AMD EPYC).", "CCSD(T) in a triple-zeta basis, and MP2 in a quadruple-zeta one, in the DFT code (4 atoms): 48 s on 8 vCPUs (AMD EPYC).", "PBE0-D3(BJ) single points of the two unrelaxed fragments, in the DFT code (4 atoms): 6 s on 4 vCPUs (AMD EPYC)."]}